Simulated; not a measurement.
{"formula": "CsTcHCl6", "space_group": "Cm", "property": "magnetic ground state among collinear orders", "method": {"name": "r²SCAN+rVV10", "program": "dft", "known_error": "On insulators without a U in our tests, it told rightly whether a magnet has a net moment or is an antiferromagnet in 124 of 135, missed measured ordered moments by 0.4 μB on average, and gave an order to 9 of 22 that really have none. Its competing phases and elements may have used any of our builds. Put on one zero, their energies agreed within 0.13 meV per atom in nine of ten, but about one magnetic run in fifty ended in another state."}, "notes": ["The moments are spins alone, and a site's is that within a sphere whose radius is about 0.4 of its atom's shortest bond. That holds only a third to three quarters of a 4d or 5d ion's spin.", "A label such as Cl3 counts that element's sites, in the structure's order.", "Without a U, the gap in r²SCAN+rVV10 of a compound with moments on an open d shell can be several times too narrow."], "caution": "Some of these results are doubtful; see the notes after them.", "values": {"magnetic_order": "antiferromagnetic", "kind_of_order_is_decided_in_this_method": true, "net_moment_μB_per_formula_unit": 0.0, "site_moments_μB": {"Tc": [1.99, -1.99], "Cl3": [0.08, -0.08], "Cl4": [0.07, -0.07]}, "list_of_orders": [{"order": "the ground state's order (spins opposed in all of the Tc–Tc pairs at 6.11 Å and all at 6.80 Å)", "energy_meV_per_magnetic_atom": -6.3}, {"order": "spins opposed in all of the Tc–Tc pairs at 6.11 Å and half at 6.80 Å", "energy_meV_per_magnetic_atom": -6.1}, {"order": "spins opposed in all of the Tc–Tc pairs at 6.11 Å and none at 6.80 Å", "energy_meV_per_magnetic_atom": -3.2}, {"order": "spins opposed in none of the Tc–Tc pairs at 6.11 Å and all at 6.80 Å", "energy_meV_per_magnetic_atom": -3.2}, {"order": "parallel spins", "energy_meV_per_magnetic_atom": 0}]}, "structure": {"cell": {"a": 11.498, "b": 7.235, "c": 6.109, "beta": 100.69}, "sites": [["Cs", "2a", 0, 0, 0], ["Tc", "2a", 0.4038, 0, 0.3344], ["H", "2a", 0.3895, 0, 0.8192], ["Cl", "2a", 0.2918, 0, 0.6398], ["Cl", "2a", 0.5104, 0, 0.0382], ["Cl", "4b", 0.0283, 0.2706, 0.5173], ["Cl", "4b", 0.2749, 0.2281, 0.1577]], "relaxed_in": "r²SCAN+rVV10", "starting_structure": "a calculated one from the Alexandria database"}, "ground_state": {"method": "r²SCAN+rVV10", "program": "dft", "energy_above_hull_meV_per_atom": 49}, "notes_on_the_results": {"notes": ["By their coarse meshes of k-points, the list's energies can be several meV off.", "The crystal's relaxation began in space group P1 with 9 atoms in the primitive cell, and ended within 0.03 Å of the higher symmetry of space group Cm.", "Spins are opposed in all of the Tc–Tc pairs at 6.11 Å and in all at 6.79 Å. With its spins parallel, the net moment is 3.00 μB per formula unit, which counts the spin outside the spheres too.", "This is the lowest state found from 11 collinear starts. The list's distances and energies, per Tc, are from rougher runs with fewer k-points, on the structure relaxed from parallel spins. With the two compared states relaxed and with the full k-points, this state lies 6.4 meV per Tc below parallel spins. The list leaves out further states, from −3.0 up."]}}